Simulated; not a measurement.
{"formula": "In2AlF9", "space_group": "P321", "property": "elastic stiffness", "method": {"name": "r²SCAN, from the stresses under strains of about 1% with the atoms relaxed, at 0 K", "program": "dft", "known_error": "In our tests of r²SCAN on semiconductors and insulators without moments, the bulk modulus was typically 6% from the measured one (167 crystals), and the shear modulus 4%, mostly too high (57)."}, "notes": ["The constants are the independent ones, in Voigt's notation, with x along a and y in the plane of a and b.", "The first three moduli are a polycrystal's, as Hill's means of Reuss's and Voigt's bounds, and they give the sound speeds and the Debye temperature. The hydrostatic bulk modulus is a single crystal's, in the limit of zero pressure. The minimum conductivity is Cahill's estimate of what vibrations alone would carry in the same solid fully disordered, at high temperature, and isn't the crystal's.", "An elastically stable crystal can still have unstable vibrations.", "The remaining notes are on the crystal's structure and ground state.", "The gap of a halide in r²SCAN is typically 25 to 35% too narrow, by our tests."], "caution": "Some of these results are doubtful; see the notes after them.", "structure": {"cell": {"a": 5.542, "c": 6.933}, "sites": [["In", "2d", "1/3", "2/3", 0.3164], ["Al", "1a", 0, 0, 0], ["F", "3f", 0.5434, 0, 0.5], ["F", "6g", 0.1501, 0.3089, 0.1491]], "relaxed_in": "r²SCAN", "starting_structure": "a calculated one, made by putting other elements into a structure from the Materials Project or the Crystallography Open Database and relaxing it with the learned potential PET-OMat"}, "values": {"bulk_modulus_GPa": 61.2, "shear_modulus_GPa": 39.6, "young_modulus_GPa": 97.7, "poisson_ratio": 0.23, "elastically_stable": true, "elastic_constants_GPa": {"C11": 102, "C12": 10.0, "C13": 67.2, "C33": 130, "C44": 80.9, "C14": -40.7}, "density_g_per_cm3": 3.85, "hydrostatic_bulk_modulus_GPa": 53.2, "bulk_modulus_bounds_GPa": [53.2, 69.1], "shear_modulus_bounds_GPa": [25.1, 54.1], "universal_anisotropy_index": 6.1, "bulk_over_shear_modulus": 1.55, "young_moduli_along_x_y_z_GPa": [46.0, 46.0, 49.1], "linear_compressibilities_along_x_y_z_per_TPa": [11.5, 11.5, -4.16], "longitudinal_sound_speed_km_per_s": 5.44, "transverse_sound_speed_km_per_s": 3.21, "mean_sound_speed_km_per_s": 3.55, "debye_temperature_K": 426, "minimum_lattice_thermal_conductivity_W_per_m_K": 1.1}, "ground_state": {"method": "r²SCAN", "program": "dft", "energy_above_hull_meV_per_atom": 27, "magnetic_order": "none"}, "notes_on_the_results": {"notes": ["The crystal is so anisotropic that its polycrystal's shear modulus, and what follows from that, is only a rough guide."]}, "run_times": {"this_property": ["r²SCAN relaxation in a fixed cell for the elastic constants, 4 runs (12 atoms, 135 k-points): from 13 s (4 steps) to 18 s (6 steps) on 16 vCPUs (AMD EPYC), summing to 61 s.", "r²SCAN relaxation in a fixed cell for the elastic constants (12 atoms, 135 k-points, 1 step): 16 s on 4 vCPUs (AMD EPYC).", "Together these used 17 vCPU-minutes."]}}